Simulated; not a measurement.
{"formula": "C17H20N2", "space_group": "P2_1", "property": "orbital make-up of the electronic states", "method": {"name": "r²SCAN+rVV10, with Löwdin's projections of the states", "program": "our DFT code", "known_error": "In our tests on 61 crystals, our DFT code and VASP agreed within 0.05 eV on a centre and 1 point on a share nine times in ten, but another choice of orbitals often changes a share by 10 to 60% of itself, and typically moves a centre by 0.1 eV, or by 0.3 for an early metal's d and 0.7 for a metal's p."}, "notes": ["Our DFT code projects the states on free atoms' orbitals, made orthogonal by Löwdin's method, and our own script averages over energy, so counts and shares are approximate.", "A shell's centre is the mean energy of the middle 80% of its filled states, over all its element's atoms, and its marks are the means around their 10% and 90% points. Its count includes its share of the bonds, so a formally empty shell has one too.", "Energies are from the valence-band top, and states are counted down to −12 eV. A shell may have gaps between its marks, so its centre is a mean and needn't be a level. Weight in a distant band can pull a mark far out, and the centre too.", "The shares of the highest filled and the lowest empty state are means over any states that are degenerate with them. Those within 0.3 eV can differ, since a flatter band nearby can outweigh that state.", "The rest of the states lies in shells that aren't named, such as most elements' outer s, or in no orbital, as between the atoms.", "The remaining notes are on the crystal's structure and ground state.", "In a crystal of molecules, the gap in r²SCAN+rVV10 was typically 35 to 45% narrower than by G₀W₀ in our tests."], "caution": "Some of these results are doubtful; see the notes after them.", "structure": {"cell": {"a": 8.474, "b": 5.972, "c": 13.293, "beta": 90.31}, "sites": [["C", "2a", 0.028, 0, 0.3054], ["C", "2a", 0.0613, 0.8364, 0.3781], ["C", "2a", 0.0641, 0.4535, 0.7842], ["C", "2a", 0.093, 0.2135, 0.3194], ["C", "2a", 0.1235, 0.0571, 0.9655], ["C", "2a", 0.1574, 0.8816, 0.4595], ["C", "2a", 0.1907, 0.2616, 0.4], ["C", "2a", 0.2008, 0.24, 0.9034], ["C", "2a", 0.2275, 0.0953, 0.4722], ["C", "2a", 0.3069, 0.6475, 0.1686], ["C", "2a", 0.3515, 0.9683, 0.6285], ["C", "2a", 0.373, 0.3643, 0.5756], ["C", "2a", 0.3742, 0.2009, 0.8814], ["C", "2a", 0.3841, 0.8486, 0.1892], ["C", "2a", 0.3892, 0.4747, 0.1225], ["C", "2a", 0.4524, 0.0014, 0.9029], ["C", "2a", 0.4583, 0.374, 0.8357], ["H", "2a", 0.0086, 0.6718, 0.3702], ["H", "2a", 0.0002, 0.1006, 0.9785], ["H", "2a", 0.0655, 0.3445, 0.2653], ["H", "2a", 0.0853, 0.5992, 0.8334], ["H", "2a", 0.1257, 0.8983, 0.9248], ["H", "2a", 0.1753, 0.7526, 0.5155], ["H", "2a", 0.1822, 0.0329, 0.038], ["H", "2a", 0.1938, 0.3993, 0.9453], ["H", "2a", 0.1835, 0.6285, 0.1877], ["H", "2a", 0.2438, 0.9324, 0.6709], ["H", "2a", 0.2369, 0.4294, 0.4073], ["H", "2a", 0.2771, 0.4569, 0.6121], ["H", "2a", 0.3212, 0.9841, 0.2257], ["H", "2a", 0.3308, 0.3173, 0.1062], ["H", "2a", 0.3949, 0.8132, 0.595], ["H", "2a", 0.3916, 0.8652, 0.9402], ["H", "2a", 0.3983, 0.5303, 0.8184], ["H", "2a", 0.4402, 0.0292, 0.6812], ["H", "2a", 0.409, 0.4551, 0.5084], ["H", "2a", 0.4738, 0.3594, 0.6266], ["N", "2a", 0.1148, 0.2592, 0.8084], ["N", "2a", 0.3264, 0.1372, 0.5514]], "relaxed_in": "r²SCAN+rVV10", "starting_structure": "a measured one from the Crystallography Open Database"}, "values": {"filled_shells": {"C 2p": {"electrons_per_atom": 2.9, "centre_eV": -5.38, "lower_mark_eV": -9.6, "upper_mark_eV": -1.9}, "H 1s": {"electrons_per_atom": 0.7, "centre_eV": -6.05, "lower_mark_eV": -10.1, "upper_mark_eV": -3.2}, "N 2p": {"electrons_per_atom": 3.3, "centre_eV": -4.25, "lower_mark_eV": -8.5, "upper_mark_eV": -0.4}}, "shares_within_0.3_eV_of_the_valence_band_top_percent": {"C 2p": 47, "N 2p": 43, "H 1s": 8, "the rest": 2}, "shares_within_0.3_eV_of_the_conduction_band_bottom_percent": {"C 2p": 66, "N 2p": 25, "H 1s": 3, "the rest": 6}, "shares_of_the_highest_filled_state_percent": {"C 2p": 47, "N 2p": 44, "H 1s": 7, "the rest": 2}, "shares_of_the_lowest_empty_state_percent": {"C 2p": 66, "N 2p": 25, "H 1s": 3, "the rest": 5}}, "ground_state": {"method": "r²SCAN+rVV10", "program": "our DFT code", "energy_above_hull_meV_per_atom": 149, "magnetic_order": "none"}, "notes_on_the_results": {"notes": ["What a shell has below the lowest energy that is counted, as in the 2s bands of N, O and F, is left out, so its count can be short. That limit may run through a band here, so the marks and centres of H 1s may depend on it.", "The remaining notes are on the crystal's structure and ground state.", "Its volume ends 5% smaller than in the measured structure from which it began. The calculation leaves out thermal and zero-point expansion."]}, "run_times": {"this_property": ["Our DFT code, r²SCAN+rVV10 single point with density of states (78 atoms, 45 k-points, 350-point k-mesh for the density of states): 5.8 min on 16 vCPUs (Intel Xeon)."]}}